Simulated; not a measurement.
{"formula": "Sr4ZrN4", "space_group": "P-1", "property": "band gap under pressure", "method": {"name": "r²SCAN, from cells of slightly less and more volume with the shape and atoms relaxed, at 0 K", "program": "dft", "known_error": "In our tests of r²SCAN on nine mostly stiff crystals without moments, the gap's dE/d ln V was on average 1.0 eV from the measured one and its dE/dP 7 meV per GPa, though a soft crystal's error per GPa can be many times that."}, "notes": ["The remaining notes are on the crystal's structure and ground state.", "The gap in r²SCAN is typically 20 to 30% too narrow, by our tests."], "structure": {"cell": {"a": 6.48, "b": 6.47, "c": 9.686, "alpha": 79.84, "beta": 71.52, "gamma": 67.68}, "sites": [["Sr", "2i", 0.0199, 0.2693, 0.4283], ["Sr", "2i", 0.0934, 0.7552, 0.1794], ["Sr", "2i", 0.2624, 0.2518, 0.0181], ["Sr", "2i", 0.4546, 0.2338, 0.6059], ["Zr", "2i", 0.3481, 0.7156, 0.7595], ["N", "2i", 0.1391, 0.516, 0.804], ["N", "2i", 0.2037, 0.9718, 0.6159], ["N", "2i", 0.3235, 0.4826, 0.3692], ["N", "2i", 0.3399, 0.8691, 0.9347]], "relaxed_in": "r²SCAN", "starting_structure": "a calculated one from the Materials Project"}, "values": {"gap_slope_with_pressure_meV_per_GPa": 34.3, "gap_slope_with_log_volume_eV": -2.43, "least_direct_gap_slope_with_log_volume_eV": -3.1, "hydrostatic_bulk_modulus_GPa": 70.9}, "ground_state": {"method": "r²SCAN", "program": "dft", "energy_above_hull_meV_per_atom": 0, "band_gap_eV": 1.27, "magnetic_order": "none"}, "notes_on_the_results": {"notes": ["With 2% less and more volume (steps of 0.02 in ln V), and the shape and atoms relaxed, the pressure changes by +1.48 and −1.36 GPa, which is a bulk modulus of 70.9 GPa. Each 1% of volume changes a by 0.22%, b by 0.25% and c by 0.47%, and the angles too.", "The r²SCAN gap changes by +46 meV when squeezed and by −51 meV when stretched, so dE/d ln V is −2.43 eV and dE/dP is 34.3 meV per GPa.", "The least direct gap changes by +64 meV when squeezed and by −60 meV when stretched, so its dE/d ln V is −3.10 eV and its dE/dP is 43.8 meV per GPa."]}, "run_times": {"this_property": ["r²SCAN relaxation in a fixed cell, 11 runs (18 atoms, 120 k-points): from 29 s (4 steps) to 64 s (5 steps) on 16 vCPUs (AMD EPYC), summing to 7.7 min.", "r²SCAN single point with band energies, 3 runs (18 atoms, 32 k-points, bands at 76 k-points): 12 to 17 s each on 16 vCPUs (AMD EPYC), summing to 43 s.", "Together these used 2.3 vCPU-hours."]}}